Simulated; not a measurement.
{"title": "HCl breaking the Si–Si dimer bond of (*O)(*Si)(*SiH)SiH, on Si(100)-(2×1), with one H on each dimer atom", "sort": "cleavage of a dimer bond", "process": "chemical etching, by neutral molecules or atoms in a vacuum, with no ions, light or solvent", "equation": "(*O)(*Si)(*SiH)SiH + HCl(g) → (*O)(*Si)SiHCl + *SiH₂", "notation": "A star marks an atom that is bound to the rest of the solid, a dot a dangling bond, and (g) one molecule or atom in the gas.", "surface": "Si(100)-(2×1), with one H on each dimer atom. An O atom was put into one of the reacting atom's bonds to the solid.", "molecules": ["HCl, hydrogen chloride"], "series": [{"series": "A molecule breaks one of a surface atom's bonds (the proton's relay: none; the surface: Si(100)-(2×1), with one H on each dimer atom; the site: 1; the bond: to *SiH (a dimer bond); the atom's end groups: H; the atom's bonds to the solid: 3; the O atoms in its back bonds: 1)", "what_changes": "the etchant", "here": "HCl"}, {"series": "A molecule breaks one of a surface atom's bonds (the etchant: HCl; the proton's relay: none; the surface: Si(100)-(2×1), with one H on each dimer atom; the site: 1; the atom's end groups: H; the atom's bonds to the solid: 3; the O atoms in its back bonds: 1; the kind of bond: one to the solid)", "what_changes": "the bond", "here": "to *SiH (a dimer bond)"}, {"series": "A molecule breaks one of a surface atom's bonds (the etchant: HCl; the proton's relay: none; the surface: Si(100)-(2×1), with one H on each dimer atom; the site: 1; the bond: to *SiH (a dimer bond); the atom's end groups: H; the atom's bonds to the solid: 3)", "what_changes": "the O atoms in its back bonds", "here": "1"}], "method": {"slab": "The slab was cut from the bulk crystal, with 7 atomic layers and an H-capped back. The lowest 2 layers and their H are held. For this record DFT relaxed all but the 32 held atoms of the slab's 81 (Si₅₆H₂₄O), in a periodic cell of 10.87 by 10.87 Å at 90° (1.18 nm²) that is 25 Å high.", "dft": "Plane-wave PAW DFT, with a cutoff of 540 eV (around which the plane waves fade out), a 2×2 mesh of k-points shifted from Γ by 0.5 and 0.5 of a step, Gaussian smearing of 0.01 eV and a dipole correction. Each gas is one molecule in a box, at the same cutoff. Structures were converged on r²SCAN+rVV10's own forces, to 0.03 eV/Å unless a doubt says otherwise, by our optimiser, in which a learned potential only chooses the next point. Each energy is then a single point with a search for lower electronic states, magnetic ones included. The values in HSE06-D3(BJ), rev-vdW-DF2, RPBE and ωB97M-V are such single points on r²SCAN+rVV10's structures, and not those methods' own minima or saddles. RPBE has no dispersion term, so can put a state that dispersion binds, as it does a large adsorbed molecule, far too high.", "search": "Paths were searched with the potential PET-MAD (PET-MAD-S 1.6, learned from r²SCAN without spin), with D3(BJ) added. From 1 choice of reacting atoms it relaxed 80 poses with the bonds half made, tried to climb from 3 of them to saddles, and drove the bonds from 26 other starts, and found 0 paths. One of the lowest paths was then tried in DFT. Each saddle has a negative curvature in DFT, and was followed down on both sides. A lower path, or another reaction altogether, may exist. Any barrier between the gas and the path's start wasn't searched for in DFT. Beside those counts, a second search from 22 new starts, with another learned potential, offered DFT one further path. The path that is given came from it. The lowest product was also sought by a second search, from new starts.", "clusters": "A value “on a cluster” is the slab's in ωB97M-V, plus the named method's less ωB97M-V's on H13ClOSi6, which is cut from each structure around the reacting atoms, with H on its 10 cut bonds. A gas is its own cluster. Those runs are the DFT code's, all-electron and scalar-relativistic, with the functionals in x2c-TZVPPall with added diffuse functions, and with no counterpoise correction. CCSD(T) is on restricted Hartree–Fock orbitals, with a frozen core and frozen natural orbitals, in x2c-TZVPPall, and MP2 adds the step to x2c-QZVPPall with diffuse functions, without extrapolating. Whatever the cluster leaves out, such as most of a molecule's binding by dispersion, stays the hybrid's. As a test of the cut, the change from r²SCAN+rVV10 to ωB97M-V in the barrier differs by 0.00 eV between cluster and slab, or 0% of that value.", "zero_point_terms": "They are harmonic, from the vibrations of 10 atoms at and around the reacting bonds, with all the others held.", "warnings": "The optimiser's points go through the program's interface for dynamics, which can warn of a trajectory's energy whenever the search jumps to an unrelated structure. A real change of electronic state at a given structure shows against its single point, and is then listed as a doubt."}, "known_errors": ["Where 17 saddles from the same search were set against experiments, mostly for small molecules on silicon and metals, r²SCAN+rVV10's energy from the gas was off by 0.38 eV on average (70% of their mean size), and too low in 16. Against seven measured activation energies of eliminations from silanes, halodisilanes and germanes in the gas, r²SCAN+rVV10 with zero-point terms was off by 0.18 eV on average (8%), and missed our mark on the changes between like reactions (0.28 eV off, or about 100% of their mean size). On those molecules ωB97M-V (7%) and CCSD(T) (5%) met our marks. The highest step of one atom's removal didn't predict the measured activation energies of eight whole etches of Si and SiO₂, and missed our mark. Three of those, all by halogens or their atoms, had a stage for which no path to a stable product was found, and the other five were off by 0.8 eV on average (about 80%).", "In a random 44 steps with a whole barrier, a harder search from another seed moved that by a mean 0.04 eV (3%), and lowered no highest saddle by over 0.05 eV, but in two it found only a barrier 0.3 or 0.5 eV (5 or 48%) higher. Of eight with a partial or stray path, it lowered one by 1.05 eV (75% of those barriers' mean). Of 11 with no barrier, it gave a saddle in one. ", "Energies are electronic ones, extrapolated to no smearing, with no zero-point, thermal or entropy terms and no spin–orbit coupling. They hold for this slab and coverage, and the slab's size wasn't varied for this case."], "doubts": ["This is the flat monohydride, whereas a wafer that was last cleaned in HF is rougher and richer in H."], "reacting_bonds": {"mechanism_searched": "The reacting Si atom gains Cl, and the Si atom from which it parts gains H.", "site_and_mechanism": "directly", "bonds_to_form": ["Si49–Cl82", "Si52–H83"], "bonds_to_break": ["Cl82–H83", "Si49–Si52"]}, "outcome": "One saddle was found on the path.", "values": [{"quantity": "barrier", "definition": "The energy of the saddle less that of the adsorbed complex. The path itself starts 0.17 eV above the latter, and no barrier between those two was calculated.", "eV": {"r²SCAN+rVV10": 1.51, "CCSD(T) on a cluster": 1.8, "HSE06-D3(BJ)": 1.64, "rev-vdW-DF2": 1.44, "RPBE": 1.59, "ωB97M-V": 1.73}, "agreement": "The slab's 4 methods with dispersion span 0.29 eV, or 19% of r²SCAN+rVV10's value.", "zero_point_term_to_add_eV": {"r²SCAN+rVV10": -0.07}}, {"quantity": "saddle's energy from the gas", "definition": "The energy of the saddle less that of the reactants apart. It's negative where the saddle lies below the gas's level.", "eV": {"r²SCAN+rVV10": 1.21, "CCSD(T) on a cluster": 1.51, "HSE06-D3(BJ)": 1.3, "rev-vdW-DF2": 1.14, "RPBE": 1.61, "ωB97M-V": 1.44}, "agreement": "The slab's 4 methods with dispersion agree on the sign, and span 0.30 eV, or 25% of r²SCAN+rVV10's value. RPBE, without dispersion, has the same sign as r²SCAN+rVV10.", "zero_point_term_to_add_eV": {"r²SCAN+rVV10": -0.03}}, {"quantity": "reverse barrier", "definition": "The energy of the saddle less that of the path's end.", "eV": {"r²SCAN+rVV10": 2.49, "CCSD(T) on a cluster": 2.82, "HSE06-D3(BJ)": 2.55, "rev-vdW-DF2": 2.32, "RPBE": 2.34, "ωB97M-V": 2.82}, "agreement": "The slab's 4 methods with dispersion span 0.50 eV, or 20% of r²SCAN+rVV10's value.", "zero_point_term_to_add_eV": {"r²SCAN+rVV10": -0.09}}, {"quantity": "adsorption energy", "definition": "The energy of the adsorbed complex less that of the reactants apart. It's negative where the gas binds, before it reacts. Only places near the reacting sites were searched.", "eV": {"r²SCAN+rVV10": -0.29, "CCSD(T) on a cluster": -0.29, "HSE06-D3(BJ)": -0.34, "rev-vdW-DF2": -0.3, "RPBE": 0.03, "ωB97M-V": -0.29}, "agreement": "The slab's 4 methods with dispersion agree on the sign, and span 0.05 eV, or 17% of r²SCAN+rVV10's value.", "zero_point_term_to_add_eV": {"r²SCAN+rVV10": 0.05}}, {"quantity": "reaction energy", "definition": "The energy of the path's end less that of the reactants apart. It's negative where the step releases energy. The product is the minimum in which this path ends, and may not be the lowest.", "eV": {"r²SCAN+rVV10": -1.28, "CCSD(T) on a cluster": -1.31, "HSE06-D3(BJ)": -1.25, "rev-vdW-DF2": -1.18, "RPBE": -0.72, "ωB97M-V": -1.38}, "agreement": "The slab's 4 methods with dispersion agree on the sign, and span 0.20 eV, or 16% of r²SCAN+rVV10's value. RPBE, without dispersion, has the same sign as r²SCAN+rVV10.", "zero_point_term_to_add_eV": {"r²SCAN+rVV10": 0.07}}], "rate_constants": {"about": "log₁₀ of rates in s⁻¹ over one saddle at one site, by harmonic transition-state theory. Each takes its method's energies, and r²SCAN+rVV10's quantum vibrations of the atoms that the zero-point terms cover, with those under 50 cm⁻¹ raised to that. The spread is that of the methods with dispersion. It isn't the whole error, since tunnelling, other paths, anharmonic motion and the other atoms' entropy are left out. None is given where a barrier is too low for the theory, or from a molecule that the method binds by under 3kT. They haven't been checked against measurements, and aren't rates of growth or etching.", "tables": [{"of": "From the gas over the saddle. It's for a free site and an ideal gas at 1 Torr, and holds while adsorbed molecules mostly desorb again. None is given where they would mostly fill the site.", "rates": [{"celsius": 25, "log10_per_second": {"r²SCAN+rVV10": -17.1, "CCSD(T) on a cluster": -22.1, "HSE06-D3(BJ)": -18.6, "rev-vdW-DF2": -15.9, "RPBE": -23.9, "ωB97M-V": -20.9}, "spread_in_decades": 6.2}, {"celsius": 250, "log10_per_second": {"r²SCAN+rVV10": -8.4, "CCSD(T) on a cluster": -11.2, "HSE06-D3(BJ)": -9.2, "rev-vdW-DF2": -7.7, "RPBE": -12.2, "ωB97M-V": -10.5}, "spread_in_decades": 3.5}, {"celsius": 600, "log10_per_second": {"r²SCAN+rVV10": -3.6, "CCSD(T) on a cluster": -5.3, "HSE06-D3(BJ)": -4.1, "rev-vdW-DF2": -3.2, "RPBE": -5.9, "ωB97M-V": -4.9}, "spread_in_decades": 2.1}]}, {"of": "From the adsorbed complex over the saddle. The molecule can desorb instead, so this doesn't rank gases by how readily they react.", "rates": [{"celsius": 25, "log10_per_second": {"r²SCAN+rVV10": -12.0, "CCSD(T) on a cluster": -17.0, "HSE06-D3(BJ)": -14.2, "rev-vdW-DF2": -10.8, "RPBE": null, "ωB97M-V": -15.8}, "spread_in_decades": 6.2}, {"celsius": 250, "log10_per_second": {"r²SCAN+rVV10": -1.4, "CCSD(T) on a cluster": -4.3, "HSE06-D3(BJ)": -2.7, "rev-vdW-DF2": -0.8, "RPBE": null, "ωB97M-V": -3.6}, "spread_in_decades": 3.5}, {"celsius": 600, "log10_per_second": {"r²SCAN+rVV10": 4.2, "CCSD(T) on a cluster": 2.4, "HSE06-D3(BJ)": 3.4, "rev-vdW-DF2": 4.5, "RPBE": null, "ωB97M-V": 2.9}, "spread_in_decades": 2.1}]}, {"of": "Backwards from the path's end over the saddle.", "rates": [{"celsius": 25, "log10_per_second": {"r²SCAN+rVV10": -28.0, "CCSD(T) on a cluster": -33.6, "HSE06-D3(BJ)": -29.1, "rev-vdW-DF2": -25.1, "RPBE": -25.4, "ωB97M-V": -33.5}, "spread_in_decades": 8.5}, {"celsius": 250, "log10_per_second": {"r²SCAN+rVV10": -10.4, "CCSD(T) on a cluster": -13.6, "HSE06-D3(BJ)": -11.0, "rev-vdW-DF2": -8.7, "RPBE": -8.9, "ωB97M-V": -13.6}, "spread_in_decades": 4.9}, {"celsius": 600, "log10_per_second": {"r²SCAN+rVV10": -1.0, "CCSD(T) on a cluster": -2.9, "HSE06-D3(BJ)": -1.3, "rev-vdW-DF2": 0.0, "RPBE": -0.1, "ωB97M-V": -2.9}, "spread_in_decades": 2.9}]}]}, "notes": ["A separate search over sites and conformers found no product of this equation alone that lies more than 0.05 eV below this path's."], "states": {"about": "All of these are r²SCAN+rVV10's, unless a key names another method. An atom's number is its place in the cell, and a bonded neighbour is any atom within about 1.3 times the sum of the covalent radii, which at a saddle can be a mere contact. Energies count from the surface before the step, with any arriving gas far away. An imaginary wavenumber is from DFT's curvature along a direction that the optimiser's model gave, so its size is a lower limit. Stiff vibrations are the harmonic ones above 1300 cm⁻¹, of the atoms around the reacting bonds alone. Bader's charges are left out where their basins were doubtful, and on a slab with covalent bonds between like atoms, where their signs can mislead. Löwdin's are on another scale, and are too positive by the electrons that their orbitals miss, as their mean shows. A slab's gap and edges are those of the whole thin slab at its k-points, surface states and underside included, so they aren't the material's own. Those points omit Γ, so they can overstate even the slab's gap, and serve only to compare states. Where a molecule has no bound empty level, its LUMO is a state of its box. The dipole is the whole cell's, and is positive where its positive end is on top.", "in_order": [{"state": "the surface before the step", "is": "a minimum", "lengths_Å": {"Si49–Si52": 2.41}, "stiff_vibrations_per_cm": [2151, 2178], "bonded_neighbours_Å": {"Si49": "H73 1.49, O81 1.64, Si41 2.34, Si52 2.41", "Si52": "H76 1.49, Si44 2.35, Si43 2.37, Si49 2.41"}, "loewdin_charges_e": {"Si49": 0.73, "Si52": 0.1, "mean of all atoms": 0.04}, "gap_eV": {"r²SCAN+rVV10": 1.85, "HSE06-D3(BJ)": 2.28}, "band_edges_from_the_vacuum_eV": {"r²SCAN+rVV10": {"highest_filled": -5.33, "lowest_empty": -3.48}, "HSE06-D3(BJ)": {"highest_filled": -5.58, "lowest_empty": -3.29}}, "dipole_e_Å": 0.01}, {"state": "the arriving gas", "is": "a molecule of HCl", "lengths_Å": {"Cl82–H83": 1.28}, "stiff_vibrations_per_cm": [2974], "bonded_neighbours_Å": {"Cl82": "H83 1.28", "H83": "Cl82 1.28"}, "loewdin_charges_e": {"Cl82": -0.19, "H83": 0.28, "mean of all atoms": 0.05}, "homo_lumo_gap_eV": {"r²SCAN+rVV10": 7.77, "HSE06-D3(BJ)": 8.29}}, {"state": "the adsorbed complex", "is": "a minimum off the path, the lowest that was found with the gas whole, which may lie at another site", "energy_eV": -0.29, "lengths_Å": {"Cl82–H83": 1.3, "H83–O81": 1.82, "H83–Si49": 2.91}, "stiff_vibrations_per_cm": [2157, 2184, 2622], "bonded_neighbours_Å": {"Si49": "H73 1.49, O81 1.66, Si41 2.34, Si52 2.40", "O81": "Si49 1.66, Si48 1.67", "Cl82": "H83 1.30", "H83": "Cl82 1.30"}, "loewdin_charges_e": {"Si49": 0.7, "O81": -0.77, "Cl82": -0.23, "H83": 0.25, "mean of all atoms": 0.04}, "gap_eV": {"r²SCAN+rVV10": 1.85, "HSE06-D3(BJ)": 2.28}, "dipole_e_Å": -0.2}, {"state": "the path's start", "is": "a minimum", "energy_eV": -0.12, "lengths_Å": {"Si49–Cl82": 4.24, "Si52–H83": 3.01, "Cl82–H83": 1.29, "Si49–Si52": 2.41}}, {"state": "the saddle", "is": "a saddle", "energy_eV": 1.21, "lengths_Å": {"Si49–Cl82": 2.96, "Si52–H83": 1.75, "Cl82–H83": 1.8, "Si49–Si52": 2.9}, "angles_deg": {"H83–Cl82–Si49": 33, "Si52–Si49–Cl82": 67, "Cl82–H83–Si52": 131, "Si49–Si52–H83": 34}, "imaginary_wavenumber_per_cm": 756, "stiff_vibrations_per_cm": [1439, 2189, 2276], "bonded_neighbours_Å": {"Si49": "H73 1.47, H83 1.76, O81 1.62, Si41 2.34, Si52 2.90", "Si52": "H76 1.49, H83 1.75, Si44 2.35, Si43 2.37, Si49 2.90", "Cl82": "none", "H83": "Si52 1.75, Si49 1.76"}, "loewdin_charges_e": {"Si49": 0.9, "Si52": 0.28, "Cl82": -0.47, "H83": 0.04, "mean of all atoms": 0.04}, "gap_eV": {"r²SCAN+rVV10": 1.82, "HSE06-D3(BJ)": 2.29}, "dipole_e_Å": -0.42}, {"state": "the path's end", "is": "a minimum", "energy_eV": -1.28, "lengths_Å": {"Si49–Cl82": 2.06, "Si52–H83": 1.48, "Cl82–H83": 2.78, "Si49–Si52": 4.32}, "stiff_vibrations_per_cm": [2166, 2201, 2229], "bonded_neighbours_Å": {"Si49": "H73 1.48, O81 1.62, Cl82 2.06, Si41 2.32", "Si52": "H83 1.48, H76 1.49, Si43 2.35, Si44 2.35", "Cl82": "Si49 2.06", "H83": "Si52 1.48"}, "loewdin_charges_e": {"Si49": 1.01, "Si52": 0.27, "Cl82": -0.24, "H83": -0.05, "mean of all atoms": 0.04}, "gap_eV": {"r²SCAN+rVV10": 1.86, "HSE06-D3(BJ)": 2.3}, "dipole_e_Å": -0.11}]}, "structures": {"about": "Positions in Å of the reacting groups and the atoms that hold them, with the vacuum along +z. The minima and saddles are r²SCAN+rVV10's. The slab is periodic in its plane, so two bonded atoms may be printed a cell apart.", "the path's start": "Si41 4.24 6.74 13.72; Si43 3.99 1.47 13.76; Si44 6.77 4.15 13.71; Si49 3.57 5.11 15.26; Si52 5.03 3.21 14.98; H73 3.67 5.61 16.65; H76 5.52 2.72 16.31; O81 1.99 4.74 14.99; Cl82 6.06 4.86 18.68; H83 5.72 3.99 17.80", "the saddle": "Si41 4.29 6.78 13.79; Si43 3.95 1.47 13.74; Si44 6.80 4.17 13.77; Si49 3.41 5.34 15.42; Si52 5.15 3.06 15.02; H73 3.06 5.87 16.74; H76 5.66 2.39 16.25; O81 2.03 4.69 14.89; Cl82 5.69 5.27 17.30; H83 4.71 4.37 16.09", "the path's end": "Si41 4.20 6.85 13.72; Si43 4.02 1.39 13.73; Si44 6.75 4.12 13.76; Si49 2.84 6.07 15.43; Si52 5.46 2.65 15.07; H73 1.82 7.10 15.73; H76 6.41 1.72 15.75; O81 2.11 4.68 15.01; Cl82 3.81 5.77 17.22; H83 4.71 3.38 16.13"}, "run_times": ["relaxations with the learned potential PET-MAD and D3(BJ) (81 atoms): 50 s on 8 vCPUs (Intel Xeon).", "r²SCAN+rVV10 relaxation, with the learned potential PET-MAD choosing the steps, 8 runs (81 to 83 atoms): 31 to 90 s each on 16 vCPUs (AMD EPYC, Intel Xeon).", "r²SCAN+rVV10 single point, with a search for lower electronic states, 11 runs (81 to 83 atoms): 44 to 154 s each on 16 vCPUs (AMD EPYC, Intel Xeon).", "search for the step's paths with the learned potential PET-MAD and D3(BJ) (83 atoms): 2,730 s on 16 vCPUs (AMD EPYC).", "starts for a second search with the learned potential PET-MAD and D3(BJ) (83 atoms): 131 s on 8 vCPUs (Intel Xeon).", "searches for saddles and their ends with a learned potential, and not DFT (83 atoms): 110 s on one shared H100.", "single points on a second search's paths with the learned potential PET-MAD and D3(BJ) (83 atoms): 29 s on 4 vCPUs (Intel Xeon).", "r²SCAN+rVV10 relaxation of a molecule in the DFT code, with the learned potential PET-MAD choosing the steps (2 atoms): 11 s on 8 vCPUs (AMD EPYC).", "r²SCAN+rVV10 single point of a molecule in the DFT code, with a search for lower electronic states (2 atoms): 15 s on 8 vCPUs (AMD EPYC).", "r²SCAN+rVV10 search for saddles and their ends in the DFT code, with the learned potential PET-MAD choosing the steps (83 atoms): 322 s on 16 vCPUs (AMD EPYC).", "search for the lowest product with the learned potential PET-MAD and D3(BJ) (83 atoms): 111 s on 16 vCPUs (AMD EPYC).", "first guesses at the step's saddles with the learned potential PET-MAD and D3(BJ) (83 atoms): 239 s on 16 vCPUs (AMD EPYC).", "relaxations with a learned potential, and not DFT (83 atoms): 35 s on one shared H100.", "checks of the proposed structures with the learned potential PET-MAD and D3(BJ) (83 atoms): 14 s on 8 vCPUs (AMD EPYC).", "rev-vdW-DF2 single point of a molecule in the DFT code, with a search for lower electronic states (2 atoms): 12 s on 8 vCPUs (AMD EPYC).", "RPBE single point of a molecule in the DFT code, with a search for lower electronic states (2 atoms): 6 s on 8 vCPUs (AMD EPYC).", "HSE06-D3(BJ) single point of a molecule in the DFT code, with a search for lower electronic states (2 atoms): 14 s on 8 vCPUs (AMD EPYC).", "ωB97M-V single point of a molecule in the DFT code, with a search for lower electronic states (2 atoms): 33 s on 8 vCPUs (AMD EPYC).", "rev-vdW-DF2 single point, with a search for lower electronic states (81 atoms): 31 s on 16 vCPUs (AMD EPYC).", "RPBE single point, with a search for lower electronic states (81 atoms): 25 s on 16 vCPUs (AMD EPYC).", "HSE06-D3(BJ) single point, with a search for lower electronic states (81 atoms): 14 s on one H200.", "ωB97M-V single point, with a search for lower electronic states (81 atoms): 44 s on one H200.", "rev-vdW-DF2 single points on 3 structures in the DFT code, with a search for lower electronic states (83 atoms): 120 s on 16 vCPUs (AMD EPYC).", "RPBE single points on 3 structures in the DFT code, with a search for lower electronic states (83 atoms): 78 s on 16 vCPUs (AMD EPYC).", "HSE06-D3(BJ) single points on 3 structures in the DFT code, with a search for lower electronic states (83 atoms): 43 s on one H200.", "ωB97M-V single points on 3 structures in the DFT code, with a search for lower electronic states (83 atoms): 92 s on one H200.", "r²SCAN+rVV10 force constants by finite differences in the DFT code, 4 runs (81 to 83 atoms): 307 to 527 s each on 16 vCPUs (AMD EPYC, Intel Xeon).", "r²SCAN+rVV10 force constants by finite differences in the DFT code (2 atoms): 27 s on 8 vCPUs (AMD EPYC).", "single points of a molecule or a capped cluster in HSE06-D3(BJ), ωB97M-V, r²SCAN+rVV10, in a triple-zeta basis, in the DFT code, 5 runs (2 to 21 atoms): 3 to 18 s each on 8 vCPUs (AMD EPYC).", "CCSD(T) of a molecule or a capped cluster in a triple-zeta basis, with MP2 in a quadruple-zeta one, in the DFT code, 4 runs (19 to 21 atoms): 82 to 372 s each on 16 vCPUs (AMD EPYC, Intel Xeon).", "CCSD(T) of a molecule or a capped cluster in a triple-zeta basis, with MP2 in a quadruple-zeta one, in the DFT code (2 atoms): 3 s on 8 vCPUs (AMD EPYC)."]}